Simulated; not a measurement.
{"material": "amorphous Sm₀.₉Sr₀.₁O₀.₈₈N₀.₃₈ on GaN", "family": "amorphous insulators on GaN and silicon carbide", "design": {"channel": "GaN", "host": "Sm", "guest": "Sr", "share": 0.1, "nitrogen": 0.3}, "what": "one periodic stack of amorphous Sm₀.₉Sr₀.₁O₀.₈₈N₀.₃₈ and GaN(0001), with two interfaces", "formula": "Ga120Sm42Sr5H18N140O47", "method": "Quenched from the melt with the learned potential PET-MAD, and partly relaxed in r²SCAN (our DFT code) with the channel's inner planes held. The barriers use this stack's line-up, HSE06 edges for the channel, and dielectric-dependent PBE0 edges for the vibrating glass. The channel is two mirrored halves, whose backs are capped with hydrogen and face each other across a gap.", "check_against_measurements": {"summary": "Barriers for holes were compared with 18 photoemission values from three groups, mostly of simple oxides on GaN. A change of insulator within one group's values was 0.63 eV off, against 1.03 eV for predicting no change, but among the metal oxides alone it was hardly better than predicting no change. Barriers for electrons failed the same check (1.6 eV off, no better than no change), and oxynitrides, the interface's own dipole and the other properties are unchecked.", "properties": {"barrier for holes": {"bar": "missed, with an error in a change of 0.63 eV, where 0.5 was allowed and predicting no change gives 1.03", "least_change_taken_as_resolved": "0.65 eV"}}, "failed": {"barrier for electrons": "an error in a change of 1.63 eV, against a bar of 0.50 and 1.60 for predicting no change"}}, "known_limit": "Against 12 measured cases on GaN and SiC, ten of this method's conduction edges were within about 0.8 eV, as often high as low. MgO's was about 3 eV too low, and that of an oxide of Al and Ti 1.5 eV too high. So a change in the barrier for electrons between insulators was no better than predicting none. Where our DFT code holds a lanthanide's 4f shell in the core, it uses pslibrary's PAW files with an added f projector. That projector was set by agreement with VASP, so a repeat in VASP isn't wholly independent.", "caveats": ["The learned potential treated Sm as Y. DFT has Sm with its 4f shell in the core, so the edges leave out any 4f levels.", "By our own rule, a cell is partly crystallised if its cations' strongest Bragg peak is over half a perfect crystal's. Glassy ones have 0.15 to 0.4 of it, and some lie between.", "The hybrid's gaps of these glasses can miss those of real films by about 2 eV either way. Silica's is 9.9 eV against a measured 8.9 (Afanas'ev and Stesmans, 2000), and MgO's barriers on GaN are 2.3 eV for holes and 0.1 for electrons, against a measured 1.2 and 2.8 (Supardan and colleagues, 2019)."], "caution": "Some of these results are doubtful; see the notes after them.", "quench_ps": 13.8, "partly_crystallised": false, "strongest_bragg_peak_of_the_cations": 0.455, "barriers_ev": {"electrons": 0.45, "holes": -0.463}, "r2scan_gap_at_one_k_point_ev": 1.609, "largest_force_left_ev_angstrom": 0.286, "structure_from_learned_potential": {"lattice_angstrom": [[9.567, 5.524, 0.0], [-9.567, 5.524, 0.0], [0.0, 0.0, 48.452]], "sites_fractional": [["Ga", 0.011, 0.4969, 0.5813], ["Ga", 0.1478, 0.8283, 0.5806], ["Ga", 0.0045, 0.0157, 0.5797], ["Ga", 0.1893, 0.3461, 0.5783], ["Ga", 0.3325, 0.6847, 0.5803], ["Ga", 0.3392, 0.1632, 0.5822], ["Ga", 0.4786, 0.4946, 0.5802], ["Ga", 0.6749, 0.8286, 0.579], ["Ga", 0.498, 0.0037, 0.5719], ["Ga", 0.6696, 0.3552, 0.5797], ["Ga", 0.8165, 0.6424, 0.579], ["Ga", 0.8269, 0.1709, 0.579], ["N", 0.1631, 0.6721, 0.5663], ["N", 0.3229, 0.9909, 0.5658], ["N", 0.1781, 0.1718, 0.566], ["N", 0.3325, 0.5204, 0.5635], ["N", 0.5098, 0.8401, 0.5664], ["N", 0.495, 0.3347, 0.5662], ["N", 0.6564, 0.655, 0.566], ["N", 0.832, 0.0042, 0.5666], ["N", 0.662, 0.178, 0.5657], ["N", 0.8465, 0.4987, 0.5642], ["N", 0.9833, 0.8322, 0.5675], ["N", 0.0056, 0.3277, 0.5667], ["Ga", 0.1658, 0.6669, 0.526], ["Ga", 0.3295, 0.999, 0.5251], ["Ga", 0.1686, 0.1676, 0.5257], ["Ga", 0.3336, 0.5025, 0.5245], ["Ga", 0.5006, 0.8315, 0.5251], ["Ga", 0.499, 0.3332, 0.526], ["Ga", 0.665, 0.6642, 0.5256], ["Ga", 0.8336, 0.0007, 0.5258], ["Ga", 0.668, 0.1702, 0.5248], ["Ga", 0.8357, 0.4999, 0.5249], ["Ga", 0.9974, 0.8329, 0.5263], ["Ga", 0.0014, 0.3335, 0.526], ["N", 0.0, 0.5, 0.5123], ["N", 0.1667, 0.8333, 0.5123], ["N", 0.0, 0.0, 0.5123], ["N", 0.1667, 0.3333, 0.5123], ["N", 0.3333, 0.6667, 0.5123], ["N", 0.3333, 0.1667, 0.5123], ["N", 0.5, 0.5, 0.5123], ["N", 0.6667, 0.8333, 0.5123], ["N", 0.5, 0.0, 0.5123], ["N", 0.6667, 0.3333, 0.5123], ["N", 0.8333, 0.6667, 0.5123], ["N", 0.8333, 0.1667, 0.5123], ["Ga", 0.0, 0.5, 0.4719], ["Ga", 0.1667, 0.8333, 0.4719], ["Ga", 0.0, 0.0, 0.4719], ["Ga", 0.1667, 0.3333, 0.4719], ["Ga", 0.3333, 0.6667, 0.4719], ["Ga", 0.3333, 0.1667, 0.4719], ["Ga", 0.5, 0.5, 0.4719], ["Ga", 0.6667, 0.8333, 0.4719], ["Ga", 0.5, 0.0, 0.4719], ["Ga", 0.6667, 0.3333, 0.4719], ["Ga", 0.8333, 0.6667, 0.4719], ["Ga", 0.8333, 0.1667, 0.4719], ["N", 0.1667, 0.6667, 0.4587], ["N", 0.3333, 1.0, 0.4587], ["N", 0.1667, 0.1667, 0.4587], ["N", 0.3333, 0.5, 0.4587], ["N", 0.5, 0.8333, 0.4587], ["N", 0.5, 0.3333, 0.4587], ["N", 0.6667, 0.6667, 0.4587], ["N", 0.8333, 1.0, 0.4587], ["N", 0.6667, 0.1667, 0.4587], ["N", 0.8333, 0.5, 0.4587], ["N", 0.0, 0.8333, 0.4587], ["N", 1.0, 0.3333, 0.4587], ["Ga", 0.1667, 0.6667, 0.4183], ["Ga", 0.3333, 1.0, 0.4183], ["Ga", 0.1667, 0.1667, 0.4183], ["Ga", 0.3333, 0.5, 0.4183], ["Ga", 0.5, 0.8333, 0.4183], ["Ga", 0.5, 0.3333, 0.4183], ["Ga", 0.6667, 0.6667, 0.4183], ["Ga", 0.8333, 1.0, 0.4183], ["Ga", 0.6667, 0.1667, 0.4183], ["Ga", 0.8333, 0.5, 0.4183], ["Ga", 0.0, 0.8333, 0.4183], ["Ga", 1.0, 0.3333, 0.4183], ["N", 0.0, 0.5, 0.4051], ["N", 0.1667, 0.8333, 0.4051], ["N", 0.0, 0.0, 0.4051], ["N", 0.1667, 0.3333, 0.4051], ["N", 0.3333, 0.6667, 0.4051], ["N", 0.3333, 0.1667, 0.4051], ["N", 0.5, 0.5, 0.4051], ["N", 0.6667, 0.8333, 0.4051], ["N", 0.5, 0.0, 0.4051], ["N", 0.6667, 0.3333, 0.4051], ["N", 0.8333, 0.6667, 0.4051], ["N", 0.8333, 0.1667, 0.4051], ["Ga", 0.0, 0.5, 0.3647], ["Ga", 0.1667, 0.8333, 0.3647], ["Ga", 0.0, 0.0, 0.3647], ["Ga", 0.1667, 0.3333, 0.3647], ["Ga", 0.3333, 0.6667, 0.3647], ["Ga", 0.3333, 0.1667, 0.3647], ["Ga", 0.5, 0.5, 0.3647], ["Ga", 0.6667, 0.8333, 0.3647], ["Ga", 0.5, 0.0, 0.3647], ["Ga", 0.6667, 0.3333, 0.3647], ["Ga", 0.8333, 0.6667, 0.3647], ["Ga", 0.8333, 0.1667, 0.3647], ["N", 0.1667, 0.6667, 0.3515], ["N", 0.3333, 1.0, 0.3515], ["N", 0.1667, 0.1667, 0.3515], ["N", 0.3333, 0.5, 0.3515], ["N", 0.5, 0.8333, 0.3515], ["N", 0.5, 0.3333, 0.3515], ["N", 0.6667, 0.6667, 0.3515], ["N", 0.8333, 1.0, 0.3515], ["N", 0.6667, 0.1667, 0.3515], ["N", 0.8333, 0.5, 0.3515], ["N", 0.0, 0.8333, 0.3515], ["N", 1.0, 0.3333, 0.3515], ["H", 0.3333, 1.0, 0.3304], ["H", 0.1667, 0.1667, 0.3304], ["H", 0.3333, 0.5, 0.3304], ["H", 0.5, 0.8333, 0.3304], ["H", 0.6667, 0.6667, 0.3304], ["H", 0.6667, 0.1667, 0.3304], ["H", 0.8333, 0.5, 0.3304], ["H", 0.0, 0.8333, 0.3304], ["H", 1.0, 0.3333, 0.3304], ["Ga", 0.9951, 0.4859, 0.9968], ["Ga", 0.1674, 0.8304, 0.0079], ["Ga", 0.9964, 0.0132, 0.9966], ["Ga", 0.181, 0.3396, 0.9982], ["Ga", 0.3298, 0.6781, 0.9961], ["Ga", 0.3289, 0.1576, 0.9992], ["Ga", 0.5038, 0.502, 0.0066], ["Ga", 0.6579, 0.8186, 0.9964], ["Ga", 0.5135, 0.0051, 0.9989], ["Ga", 0.6638, 0.3458, 0.9971], ["Ga", 0.8458, 0.6736, 0.998], ["Ga", 0.8351, 0.1671, 0.0082], ["N", 0.1573, 0.6573, 0.0137], ["N", 0.3404, 0.9981, 0.0131], ["N", 0.169, 0.1686, 0.0123], ["N", 0.3384, 0.5121, 0.0126], ["N", 0.5009, 0.834, 0.0124], ["N", 0.4914, 0.3268, 0.0141], ["N", 0.6766, 0.6658, 0.0138], ["N", 0.823, 0.9913, 0.0133], ["N", 0.6709, 0.1792, 0.0132], ["N", 0.8373, 0.5028, 0.012], ["N", 0.0053, 0.8465, 0.0124], ["N", 0.0101, 0.3312, 0.0139], ["Ga", 0.1657, 0.6629, 0.054], ["Ga", 0.3362, 0.0017, 0.0542], ["Ga", 0.1667, 0.1669, 0.0528], ["Ga", 0.3324, 0.5018, 0.0536], ["Ga", 0.5002, 0.8328, 0.0526], ["Ga", 0.4993, 0.3313, 0.0543], ["Ga", 0.6696, 0.6684, 0.0541], ["Ga", 0.8317, 0.9963, 0.0539], ["Ga", 0.6653, 0.1685, 0.0541], ["Ga", 0.8342, 0.5005, 0.0524], ["Ga", 0.9984, 0.835, 0.0537], ["Ga", 0.0035, 0.3355, 0.0543], ["N", 0.0, 0.5, 0.0668], ["N", 0.1667, 0.8333, 0.0668], ["N", 0.0, 0.0, 0.0668], ["N", 0.1667, 0.3333, 0.0668], ["N", 0.3333, 0.6667, 0.0668], ["N", 0.3333, 0.1667, 0.0668], ["N", 0.5, 0.5, 0.0668], ["N", 0.6667, 0.8333, 0.0668], ["N", 0.5, 0.0, 0.0668], ["N", 0.6667, 0.3333, 0.0668], ["N", 0.8333, 0.6667, 0.0668], ["N", 0.8333, 0.1667, 0.0668], ["Ga", 0.0, 0.5, 0.1072], ["Ga", 0.1667, 0.8333, 0.1072], ["Ga", 0.0, 0.0, 0.1072], ["Ga", 0.1667, 0.3333, 0.1072], ["Ga", 0.3333, 0.6667, 0.1072], ["Ga", 0.3333, 0.1667, 0.1072], ["Ga", 0.5, 0.5, 0.1072], ["Ga", 0.6667, 0.8333, 0.1072], ["Ga", 0.5, 0.0, 0.1072], ["Ga", 0.6667, 0.3333, 0.1072], ["Ga", 0.8333, 0.6667, 0.1072], ["Ga", 0.8333, 0.1667, 0.1072], ["N", 0.1667, 0.6667, 0.1204], ["N", 0.3333, 1.0, 0.1204], ["N", 0.1667, 0.1667, 0.1204], ["N", 0.3333, 0.5, 0.1204], ["N", 0.5, 0.8333, 0.1204], ["N", 0.5, 0.3333, 0.1204], ["N", 0.6667, 0.6667, 0.1204], ["N", 0.8333, 1.0, 0.1204], ["N", 0.6667, 0.1667, 0.1204], ["N", 0.8333, 0.5, 0.1204], ["N", 0.0, 0.8333, 0.1204], ["N", 1.0, 0.3333, 0.1204], ["Ga", 0.1667, 0.6667, 0.1608], ["Ga", 0.3333, 1.0, 0.1608], ["Ga", 0.1667, 0.1667, 0.1608], ["Ga", 0.3333, 0.5, 0.1608], ["Ga", 0.5, 0.8333, 0.1608], ["Ga", 0.5, 0.3333, 0.1608], ["Ga", 0.6667, 0.6667, 0.1608], ["Ga", 0.8333, 1.0, 0.1608], ["Ga", 0.6667, 0.1667, 0.1608], ["Ga", 0.8333, 0.5, 0.1608], ["Ga", 0.0, 0.8333, 0.1608], ["Ga", 1.0, 0.3333, 0.1608], ["N", 0.0, 0.5, 0.174], ["N", 0.1667, 0.8333, 0.174], ["N", 0.0, 0.0, 0.174], ["N", 0.1667, 0.3333, 0.174], ["N", 0.3333, 0.6667, 0.174], ["N", 0.3333, 0.1667, 0.174], ["N", 0.5, 0.5, 0.174], ["N", 0.6667, 0.8333, 0.174], ["N", 0.5, 0.0, 0.174], ["N", 0.6667, 0.3333, 0.174], ["N", 0.8333, 0.6667, 0.174], ["N", 0.8333, 0.1667, 0.174], ["Ga", 0.0, 0.5, 0.2144], ["Ga", 0.1667, 0.8333, 0.2144], ["Ga", 0.0, 0.0, 0.2144], ["Ga", 0.1667, 0.3333, 0.2144], ["Ga", 0.3333, 0.6667, 0.2144], ["Ga", 0.3333, 0.1667, 0.2144], ["Ga", 0.5, 0.5, 0.2144], ["Ga", 0.6667, 0.8333, 0.2144], ["Ga", 0.5, 0.0, 0.2144], ["Ga", 0.6667, 0.3333, 0.2144], ["Ga", 0.8333, 0.6667, 0.2144], ["Ga", 0.8333, 0.1667, 0.2144], ["N", 0.1667, 0.6667, 0.2276], ["N", 0.3333, 1.0, 0.2276], ["N", 0.1667, 0.1667, 0.2276], ["N", 0.3333, 0.5, 0.2276], ["N", 0.5, 0.8333, 0.2276], ["N", 0.5, 0.3333, 0.2276], ["N", 0.6667, 0.6667, 0.2276], ["N", 0.8333, 1.0, 0.2276], ["N", 0.6667, 0.1667, 0.2276], ["N", 0.8333, 0.5, 0.2276], ["N", 0.0, 0.8333, 0.2276], ["N", 1.0, 0.3333, 0.2276], ["H", 0.3333, 1.0, 0.2487], ["H", 0.1667, 0.1667, 0.2487], ["H", 0.3333, 0.5, 0.2487], ["H", 0.5, 0.8333, 0.2487], ["H", 0.6667, 0.6667, 0.2487], ["H", 0.6667, 0.1667, 0.2487], ["H", 0.8333, 0.5, 0.2487], ["H", 0.0, 0.8333, 0.2487], ["H", 1.0, 0.3333, 0.2487], ["O", 0.7085, 0.806, 0.6165], ["N", 0.4993, 0.9804, 0.7176], ["O", 0.4973, 0.3755, 0.7208], ["O", 0.6333, 0.5986, 0.7796], ["O", 0.0591, 0.2823, 0.9138], ["N", 0.5242, 0.8618, 0.8646], ["Sm", 0.6931, 0.4349, 0.6958], ["Sm", 0.8786, 0.1834, 0.9418], ["N", 0.7135, 0.4812, 0.6132], ["Sm", 0.0277, 0.4573, 0.7011], ["O", 0.8381, 0.7692, 0.7334], ["N", 0.0398, 0.9326, 0.9063], ["Sm", 0.8371, 0.8476, 0.9344], ["O", 0.6285, 0.8641, 0.7736], ["N", 0.6238, 0.7491, 0.9598], ["N", 0.6095, 0.2461, 0.6676], ["O", 0.7003, 0.4011, 0.7978], ["Sm", 0.8399, 0.5023, 0.9397], ["O", 0.3826, 0.2323, 0.803], ["Sm", 0.7136, 0.5837, 0.8216], ["Sm", 0.6987, 0.1177, 0.6986], ["O", 0.6974, 0.125, 0.7977], ["O", 0.0114, 0.8037, 0.7819], ["Sm", 0.3519, 0.9198, 0.8635], ["Sm", 0.3344, 0.411, 0.8204], ["Sm", 0.2016, 0.0065, 0.7953], ["O", 0.4116, 0.9682, 0.9108], ["Sm", 0.9294, 0.1904, 0.8144], ["N", 0.9106, 0.9039, 0.6673], ["N", 0.2931, 0.7121, 0.9594], ["Sm", 0.8094, 0.6779, 0.6447], ["O", 0.303, 0.1031, 0.9613], ["O", 0.7709, 0.1574, 0.6158], ["Sr", 0.3753, 0.1156, 0.7135], ["O", 0.8131, 0.5134, 0.858], ["Sr", 0.1844, 0.6663, 0.7995], ["O", 0.8996, 0.5457, 0.6678], ["O", 0.2504, 0.2555, 0.668], ["O", 0.8179, 0.3471, 0.7203], ["Sm", 0.1817, 0.1752, 0.9353], ["Sm", 0.1566, 0.6866, 0.6432], ["Sm", 0.5537, 0.1905, 0.8181], ["O", 0.0099, 0.0712, 0.7843], ["Sr", 0.1775, 0.8464, 0.9381], ["O", 0.6228, 0.9462, 0.6629], ["Sm", 0.1827, 0.5065, 0.9362], ["O", 0.1326, 0.2585, 0.8359], ["Sm", 0.5274, 0.5233, 0.9392], ["O", 0.2416, 0.5579, 0.6701], ["N", 0.6269, 0.3865, 0.9608], ["O", 0.7383, 0.3013, 0.9079], ["O", 0.2788, 0.9113, 0.6652], ["O", 0.4043, 0.6074, 0.9138], ["Sm", 0.8268, 0.3591, 0.6383], ["Sm", 0.8214, 0.008, 0.6386], ["O", 0.5682, 0.04, 0.9619], ["Sm", 0.5797, 0.8526, 0.8198], ["Sm", 0.911, 0.4026, 0.8764], ["O", 0.2491, 0.3737, 0.9609], ["Sm", 0.4792, 0.0307, 0.6451], ["N", 0.5254, 0.4884, 0.8488], ["Sm", 0.4873, 0.9757, 0.7636], ["O", 0.3824, 0.9638, 0.8132], ["N", 0.3717, 0.1303, 0.6198], ["O", 0.4221, 0.3036, 0.9146], ["N", 0.3488, 0.4267, 0.6134], ["Sm", 0.5912, 0.3911, 0.8809], ["O", 0.2735, 0.9747, 0.7578], ["Sm", 0.5045, 0.1783, 0.9375], ["O", 0.3474, 0.7627, 0.6167], ["Sm", 0.8257, 0.8447, 0.7768], ["O", 0.4821, 0.6659, 0.7151], ["N", 0.8475, 0.1998, 0.8575], ["O", 0.0321, 0.0842, 0.6167], ["Sm", 0.1535, 0.3667, 0.6407], ["N", 0.3926, 0.6423, 0.8116], ["O", 0.9052, 0.7081, 0.9606], ["Sm", 0.9671, 0.7323, 0.8798], ["O", 0.144, 0.3485, 0.7163], ["O", 0.9468, 0.2613, 0.6673], ["O", 0.1125, 0.6734, 0.7141], ["O", 0.7449, 0.9944, 0.9162], ["N", 0.0057, 0.3594, 0.7824], ["Sm", 0.0318, 0.1205, 0.6953], ["N", 0.9653, 0.4151, 0.9598], ["Sm", 0.4872, 0.3535, 0.638], ["Sm", 0.6611, 0.0754, 0.8831], ["Sr", 0.0129, 0.1193, 0.875], ["O", 0.8263, 0.0329, 0.7144], ["O", 0.7589, 0.8078, 0.8234], ["Sr", 0.4882, 0.6906, 0.6425], ["O", 0.1358, 0.7855, 0.8512], ["Sm", 0.7263, 0.8101, 0.703], ["N", 0.608, 0.5593, 0.6694], ["O", 0.5236, 0.1615, 0.8624], ["O", 0.5626, 0.2043, 0.7578], ["O", 0.0835, 0.8093, 0.6186], ["N", 0.6927, 0.6182, 0.9057], ["Sm", 0.3459, 0.7637, 0.7109], ["O", 0.1289, 0.0385, 0.7199], ["N", 0.0454, 0.4803, 0.6194], ["O", 0.0215, 0.5997, 0.9066], ["N", 0.9752, 0.0624, 0.96], ["Sm", 0.5374, 0.6649, 0.8769], ["Sm", 0.1166, 0.2724, 0.7596], ["Sm", 0.1564, 0.0088, 0.6427], ["O", 0.3322, 0.4073, 0.7701], ["Sm", 0.4591, 0.6459, 0.7668], ["O", 0.3314, 0.7426, 0.7561], ["Sm", 0.4992, 0.8369, 0.9367], ["Sm", 0.7919, 0.3149, 0.7687], ["Sm", 0.3773, 0.4516, 0.699], ["Sm", 0.5171, 0.3714, 0.7677], ["Sm", 0.0634, 0.8262, 0.7361]]}, "structure_after_r2scan": {"lattice_angstrom": [[9.567, 5.524, 0.0], [-9.567, 5.524, 0.0], [0.0, 0.0, 48.452]], "sites_fractional": [["Ga", 0.0087, 0.4922, 0.581], ["Ga", 0.1466, 0.8242, 0.5802], ["Ga", 0.004, 0.0155, 0.5793], ["Ga", 0.1894, 0.3437, 0.5776], ["Ga", 0.3321, 0.683, 0.5804], ["Ga", 0.3389, 0.1588, 0.5811], ["Ga", 0.4778, 0.4903, 0.5795], ["Ga", 0.6719, 0.8248, 0.5788], ["Ga", 0.4964, 0.0039, 0.5734], ["Ga", 0.6689, 0.3528, 0.5788], ["Ga", 0.8176, 0.6432, 0.5784], ["Ga", 0.8227, 0.1654, 0.5787], ["N", 0.162, 0.668, 0.5662], ["N", 0.3208, 0.9865, 0.565], ["N", 0.1777, 0.1696, 0.5655], ["N", 0.3327, 0.5196, 0.5632], ["N", 0.5086, 0.8397, 0.5665], ["N", 0.4942, 0.332, 0.5654], ["N", 0.6556, 0.6521, 0.5657], ["N", 0.83, 0.0004, 0.5664], ["N", 0.6608, 0.1765, 0.5652], ["N", 0.8464, 0.4984, 0.5639], ["N", 0.9838, 0.8321, 0.5671], ["N", 0.003, 0.3228, 0.5663], ["Ga", 0.1658, 0.6665, 0.5261], ["Ga", 0.3298, 0.9984, 0.5249], ["Ga", 0.1687, 0.1673, 0.5255], ["Ga", 0.3336, 0.5027, 0.5244], ["Ga", 0.5006, 0.8321, 0.5254], ["Ga", 0.4989, 0.3329, 0.5257], ["Ga", 0.6649, 0.6639, 0.5255], ["Ga", 0.8333, 0.0002, 0.5258], ["Ga", 0.6671, 0.1696, 0.5248], ["Ga", 0.8359, 0.5, 0.5248], ["Ga", 0.9976, 0.8331, 0.5263], ["Ga", 0.001, 0.3327, 0.526], ["N", 0.0, 0.5, 0.5123], ["N", 0.1667, 0.8333, 0.5123], ["N", 0.0, 0.0, 0.5123], ["N", 0.1667, 0.3333, 0.5123], ["N", 0.3333, 0.6667, 0.5123], ["N", 0.3333, 0.1667, 0.5123], ["N", 0.5, 0.5, 0.5123], ["N", 0.6667, 0.8333, 0.5123], ["N", 0.5, 0.0, 0.5123], ["N", 0.6667, 0.3333, 0.5123], ["N", 0.8333, 0.6667, 0.5123], ["N", 0.8333, 0.1667, 0.5123], ["Ga", 0.0, 0.5, 0.4719], ["Ga", 0.1667, 0.8333, 0.4719], ["Ga", 0.0, 0.0, 0.4719], ["Ga", 0.1667, 0.3333, 0.4719], ["Ga", 0.3333, 0.6667, 0.4719], ["Ga", 0.3333, 0.1667, 0.4719], ["Ga", 0.5, 0.5, 0.4719], ["Ga", 0.6667, 0.8333, 0.4719], ["Ga", 0.5, 0.0, 0.4719], ["Ga", 0.6667, 0.3333, 0.4719], ["Ga", 0.8333, 0.6667, 0.4719], ["Ga", 0.8333, 0.1667, 0.4719], ["N", 0.1667, 0.6667, 0.4587], ["N", 0.3333, 1.0, 0.4587], ["N", 0.1667, 0.1667, 0.4587], ["N", 0.3333, 0.5, 0.4587], ["N", 0.5, 0.8333, 0.4587], ["N", 0.5, 0.3333, 0.4587], ["N", 0.6667, 0.6667, 0.4587], ["N", 0.8333, 1.0, 0.4587], ["N", 0.6667, 0.1667, 0.4587], ["N", 0.8333, 0.5, 0.4587], ["N", 0.0, 0.8333, 0.4587], ["N", 1.0, 0.3333, 0.4587], ["Ga", 0.1667, 0.6667, 0.4183], ["Ga", 0.3333, 1.0, 0.4183], ["Ga", 0.1667, 0.1667, 0.4183], ["Ga", 0.3333, 0.5, 0.4183], ["Ga", 0.5, 0.8333, 0.4183], ["Ga", 0.5, 0.3333, 0.4183], ["Ga", 0.6667, 0.6667, 0.4183], ["Ga", 0.8333, 1.0, 0.4183], ["Ga", 0.6667, 0.1667, 0.4183], ["Ga", 0.8333, 0.5, 0.4183], ["Ga", 0.0, 0.8333, 0.4183], ["Ga", 1.0, 0.3333, 0.4183], ["N", 0.0, 0.5, 0.4051], ["N", 0.1667, 0.8333, 0.4051], ["N", 0.0, 0.0, 0.4051], ["N", 0.1667, 0.3333, 0.4051], ["N", 0.3333, 0.6667, 0.4051], ["N", 0.3333, 0.1667, 0.4051], ["N", 0.5, 0.5, 0.4051], ["N", 0.6667, 0.8333, 0.4051], ["N", 0.5, 0.0, 0.4051], ["N", 0.6667, 0.3333, 0.4051], ["N", 0.8333, 0.6667, 0.4051], ["N", 0.8333, 0.1667, 0.4051], ["Ga", 0.0, 0.5, 0.3647], ["Ga", 0.1667, 0.8333, 0.3647], ["Ga", 0.0, 0.0, 0.3647], ["Ga", 0.1667, 0.3333, 0.3647], ["Ga", 0.3333, 0.6667, 0.3647], ["Ga", 0.3333, 0.1667, 0.3647], ["Ga", 0.5, 0.5, 0.3647], ["Ga", 0.6667, 0.8333, 0.3647], ["Ga", 0.5, 0.0, 0.3647], ["Ga", 0.6667, 0.3333, 0.3647], ["Ga", 0.8333, 0.6667, 0.3647], ["Ga", 0.8333, 0.1667, 0.3647], ["N", 0.1667, 0.6667, 0.3515], ["N", 0.3333, 1.0, 0.3515], ["N", 0.1667, 0.1667, 0.3515], ["N", 0.3333, 0.5, 0.3515], ["N", 0.5, 0.8333, 0.3515], ["N", 0.5, 0.3333, 0.3515], ["N", 0.6667, 0.6667, 0.3515], ["N", 0.8333, 1.0, 0.3515], ["N", 0.6667, 0.1667, 0.3515], ["N", 0.8333, 0.5, 0.3515], ["N", 0.0, 0.8333, 0.3515], ["N", 1.0, 0.3333, 0.3515], ["H", 0.3333, 1.0, 0.3304], ["H", 0.1667, 0.1667, 0.3304], ["H", 0.3333, 0.5, 0.3304], ["H", 0.5, 0.8333, 0.3304], ["H", 0.6667, 0.6667, 0.3304], ["H", 0.6667, 0.1667, 0.3304], ["H", 0.8333, 0.5, 0.3304], ["H", 0.0, 0.8333, 0.3304], ["H", 1.0, 0.3333, 0.3304], ["Ga", 0.9963, 0.4833, 0.9972], ["Ga", 0.1707, 0.8325, 0.0084], ["Ga", 0.9974, 0.0115, 0.9972], ["Ga", 0.1825, 0.3373, 0.9976], ["Ga", 0.3284, 0.6719, 0.9967], ["Ga", 0.3303, 0.1596, 0.9992], ["Ga", 0.5113, 0.5176, 0.0025], ["Ga", 0.6593, 0.8162, 0.9981], ["Ga", 0.5189, 0.0033, 0.9991], ["Ga", 0.6624, 0.3432, 0.9978], ["Ga", 0.8487, 0.6707, 0.9998], ["Ga", 0.8382, 0.1697, 0.0076], ["N", 0.1578, 0.6579, 0.0139], ["N", 0.3452, 0.9999, 0.0131], ["N", 0.1698, 0.1676, 0.0126], ["N", 0.3387, 0.5098, 0.0125], ["N", 0.5004, 0.8315, 0.0129], ["N", 0.4919, 0.3347, 0.0131], ["N", 0.6836, 0.6681, 0.0156], ["N", 0.8232, 0.9925, 0.0135], ["N", 0.672, 0.1779, 0.0135], ["N", 0.8376, 0.4987, 0.0127], ["N", 0.0078, 0.8461, 0.0132], ["N", 0.0133, 0.3305, 0.0144], ["Ga", 0.1655, 0.6627, 0.0539], ["Ga", 0.3374, 0.0026, 0.054], ["Ga", 0.1668, 0.1673, 0.0527], ["Ga", 0.3334, 0.5012, 0.0529], ["Ga", 0.4999, 0.8325, 0.0527], ["Ga", 0.4988, 0.3334, 0.0532], ["Ga", 0.669, 0.6671, 0.0546], ["Ga", 0.8316, 0.9965, 0.0537], ["Ga", 0.6655, 0.1685, 0.0539], ["Ga", 0.834, 0.4998, 0.0527], ["Ga", 0.9984, 0.835, 0.0538], ["Ga", 0.0041, 0.3354, 0.0542], ["N", 0.0, 0.5, 0.0668], ["N", 0.1667, 0.8333, 0.0668], ["N", 0.0, 0.0, 0.0668], ["N", 0.1667, 0.3333, 0.0668], ["N", 0.3333, 0.6667, 0.0668], ["N", 0.3333, 0.1667, 0.0668], ["N", 0.5, 0.5, 0.0668], ["N", 0.6667, 0.8333, 0.0668], ["N", 0.5, 0.0, 0.0668], ["N", 0.6667, 0.3333, 0.0668], ["N", 0.8333, 0.6667, 0.0668], ["N", 0.8333, 0.1667, 0.0668], ["Ga", 0.0, 0.5, 0.1072], ["Ga", 0.1667, 0.8333, 0.1072], ["Ga", 0.0, 0.0, 0.1072], ["Ga", 0.1667, 0.3333, 0.1072], ["Ga", 0.3333, 0.6667, 0.1072], ["Ga", 0.3333, 0.1667, 0.1072], ["Ga", 0.5, 0.5, 0.1072], ["Ga", 0.6667, 0.8333, 0.1072], ["Ga", 0.5, 0.0, 0.1072], ["Ga", 0.6667, 0.3333, 0.1072], ["Ga", 0.8333, 0.6667, 0.1072], ["Ga", 0.8333, 0.1667, 0.1072], ["N", 0.1667, 0.6667, 0.1204], ["N", 0.3333, 1.0, 0.1204], ["N", 0.1667, 0.1667, 0.1204], ["N", 0.3333, 0.5, 0.1204], ["N", 0.5, 0.8333, 0.1204], ["N", 0.5, 0.3333, 0.1204], ["N", 0.6667, 0.6667, 0.1204], ["N", 0.8333, 1.0, 0.1204], ["N", 0.6667, 0.1667, 0.1204], ["N", 0.8333, 0.5, 0.1204], ["N", 0.0, 0.8333, 0.1204], ["N", 1.0, 0.3333, 0.1204], ["Ga", 0.1667, 0.6667, 0.1608], ["Ga", 0.3333, 1.0, 0.1608], ["Ga", 0.1667, 0.1667, 0.1608], ["Ga", 0.3333, 0.5, 0.1608], ["Ga", 0.5, 0.8333, 0.1608], ["Ga", 0.5, 0.3333, 0.1608], ["Ga", 0.6667, 0.6667, 0.1608], ["Ga", 0.8333, 1.0, 0.1608], ["Ga", 0.6667, 0.1667, 0.1608], ["Ga", 0.8333, 0.5, 0.1608], ["Ga", 0.0, 0.8333, 0.1608], ["Ga", 1.0, 0.3333, 0.1608], ["N", 0.0, 0.5, 0.174], ["N", 0.1667, 0.8333, 0.174], ["N", 0.0, 0.0, 0.174], ["N", 0.1667, 0.3333, 0.174], ["N", 0.3333, 0.6667, 0.174], ["N", 0.3333, 0.1667, 0.174], ["N", 0.5, 0.5, 0.174], ["N", 0.6667, 0.8333, 0.174], ["N", 0.5, 0.0, 0.174], ["N", 0.6667, 0.3333, 0.174], ["N", 0.8333, 0.6667, 0.174], ["N", 0.8333, 0.1667, 0.174], ["Ga", 0.0, 0.5, 0.2144], ["Ga", 0.1667, 0.8333, 0.2144], ["Ga", 0.0, 0.0, 0.2144], ["Ga", 0.1667, 0.3333, 0.2144], ["Ga", 0.3333, 0.6667, 0.2144], ["Ga", 0.3333, 0.1667, 0.2144], ["Ga", 0.5, 0.5, 0.2144], ["Ga", 0.6667, 0.8333, 0.2144], ["Ga", 0.5, 0.0, 0.2144], ["Ga", 0.6667, 0.3333, 0.2144], ["Ga", 0.8333, 0.6667, 0.2144], ["Ga", 0.8333, 0.1667, 0.2144], ["N", 0.1667, 0.6667, 0.2276], ["N", 0.3333, 1.0, 0.2276], ["N", 0.1667, 0.1667, 0.2276], ["N", 0.3333, 0.5, 0.2276], ["N", 0.5, 0.8333, 0.2276], ["N", 0.5, 0.3333, 0.2276], ["N", 0.6667, 0.6667, 0.2276], ["N", 0.8333, 1.0, 0.2276], ["N", 0.6667, 0.1667, 0.2276], ["N", 0.8333, 0.5, 0.2276], ["N", 0.0, 0.8333, 0.2276], ["N", 1.0, 0.3333, 0.2276], ["H", 0.3333, 1.0, 0.2487], ["H", 0.1667, 0.1667, 0.2487], ["H", 0.3333, 0.5, 0.2487], ["H", 0.5, 0.8333, 0.2487], ["H", 0.6667, 0.6667, 0.2487], ["H", 0.6667, 0.1667, 0.2487], ["H", 0.8333, 0.5, 0.2487], ["H", 0.0, 0.8333, 0.2487], ["H", 1.0, 0.3333, 0.2487], ["O", 0.7016, 0.7937, 0.6159], ["N", 0.4795, 0.9529, 0.7171], ["O", 0.4805, 0.3535, 0.7227], ["O", 0.6254, 0.5703, 0.7818], ["O", 0.0288, 0.2589, 0.9101], ["N", 0.4931, 0.8289, 0.8686], ["Sm", 0.6854, 0.4241, 0.6992], ["Sm", 0.8568, 0.1656, 0.9422], ["N", 0.7101, 0.4702, 0.6126], ["Sm", 0.0237, 0.4381, 0.7012], ["O", 0.8262, 0.748, 0.7342], ["N", 0.0344, 0.9185, 0.9082], ["Sm", 0.8337, 0.8288, 0.9368], ["O", 0.611, 0.8297, 0.7755], ["N", 0.6029, 0.7076, 0.9647], ["N", 0.6008, 0.2326, 0.669], ["O", 0.689, 0.3676, 0.7995], ["Sm", 0.8356, 0.4869, 0.9393], ["O", 0.373, 0.188, 0.8083], ["Sm", 0.7219, 0.564, 0.8233], ["Sm", 0.6859, 0.1041, 0.7015], ["O", 0.6858, 0.0993, 0.7946], ["O", 0.9876, 0.7496, 0.7836], ["Sm", 0.3222, 0.8945, 0.868], ["Sm", 0.3117, 0.381, 0.8253], ["Sm", 0.1821, 0.9565, 0.8042], ["O", 0.387, 0.9361, 0.9153], ["Sm", 0.9086, 0.1549, 0.8142], ["N", 0.9184, 0.897, 0.6667], ["N", 0.2865, 0.6947, 0.9603], ["Sm", 0.8111, 0.6684, 0.6448], ["O", 0.2932, 0.0899, 0.9624], ["O", 0.7498, 0.1363, 0.6147], ["Sr", 0.3632, 0.0951, 0.7148], ["O", 0.8216, 0.4837, 0.8593], ["Sr", 0.1495, 0.6005, 0.7942], ["O", 0.9008, 0.5367, 0.6669], ["O", 0.2471, 0.2299, 0.6669], ["O", 0.8166, 0.3369, 0.7204], ["Sm", 0.1704, 0.1543, 0.9323], ["Sm", 0.1443, 0.6709, 0.645], ["Sm", 0.5622, 0.1624, 0.824], ["O", 0.004, 0.0325, 0.7911], ["Sr", 0.1647, 0.8247, 0.9406], ["O", 0.6136, 0.9169, 0.6648], ["Sm", 0.1738, 0.4952, 0.9341], ["O", 0.095, 0.2658, 0.8452], ["Sm", 0.5122, 0.4942, 0.9391], ["O", 0.2406, 0.5395, 0.669], ["N", 0.6227, 0.368, 0.9612], ["O", 0.7458, 0.2737, 0.9104], ["O", 0.2702, 0.9009, 0.6659], ["O", 0.4053, 0.5907, 0.9134], ["Sm", 0.8141, 0.3437, 0.6382], ["Sm", 0.8147, 0.9982, 0.6392], ["O", 0.586, 0.0296, 0.9624], ["Sm", 0.535, 0.8219, 0.822], ["Sm", 0.9308, 0.36, 0.8746], ["O", 0.2436, 0.3612, 0.9603], ["Sm", 0.476, 0.0119, 0.6453], ["N", 0.5269, 0.4661, 0.85], ["Sm", 0.4743, 0.9516, 0.7647], ["O", 0.3897, 0.9297, 0.8175], ["N", 0.3779, 0.1176, 0.6175], ["O", 0.4121, 0.2815, 0.9147], ["N", 0.3449, 0.4162, 0.6119], ["Sm", 0.5933, 0.366, 0.8818], ["O", 0.2622, 0.948, 0.7624], ["Sm", 0.4946, 0.155, 0.938], ["O", 0.3464, 0.7546, 0.6168], ["Sm", 0.8076, 0.8122, 0.7783], ["O", 0.4757, 0.6434, 0.7168], ["N", 0.7909, 0.1638, 0.8539], ["O", 0.0326, 0.0896, 0.6158], ["Sm", 0.1422, 0.3426, 0.6388], ["N", 0.3603, 0.6028, 0.8126], ["O", 0.9094, 0.6956, 0.9631], ["Sm", 0.9519, 0.7085, 0.8808], ["O", 0.1418, 0.3312, 0.717], ["O", 0.9335, 0.2375, 0.6669], ["O", 0.0989, 0.6603, 0.7126], ["O", 0.7458, 0.9582, 0.9144], ["N", 0.0011, 0.3262, 0.7824], ["Sm", 0.0229, 0.0995, 0.6959], ["N", 0.962, 0.4001, 0.9615], ["Sm", 0.4842, 0.3407, 0.6376], ["Sm", 0.6393, 0.0449, 0.8862], ["Sr", 0.9615, 0.0552, 0.8747], ["O", 0.8187, 0.0169, 0.7169], ["O", 0.7349, 0.7803, 0.833], ["Sr", 0.4807, 0.6736, 0.6419], ["O", 0.1104, 0.8228, 0.8467], ["Sm", 0.7051, 0.7869, 0.7037], ["N", 0.6058, 0.5521, 0.6702], ["O", 0.493, 0.1267, 0.8687], ["O", 0.5635, 0.184, 0.7513], ["O", 0.0781, 0.7961, 0.6173], ["N", 0.7061, 0.6006, 0.9072], ["Sm", 0.3333, 0.7362, 0.71], ["O", 0.1227, 0.0433, 0.728], ["N", 0.0386, 0.4649, 0.6185], ["O", 0.0429, 0.6024, 0.9074], ["N", 0.9675, 0.0496, 0.9609], ["Sm", 0.5624, 0.6611, 0.876], ["Sm", 0.1099, 0.2204, 0.7594], ["Sm", 0.1553, 0.0019, 0.6424], ["O", 0.314, 0.3658, 0.7756], ["Sm", 0.4417, 0.607, 0.7675], ["O", 0.31, 0.7075, 0.7558], ["Sm", 0.4875, 0.8086, 0.9359], ["Sm", 0.7887, 0.2963, 0.7683], ["Sm", 0.3654, 0.4299, 0.6984], ["Sm", 0.5001, 0.3301, 0.7716], ["Sm", 0.0574, 0.8074, 0.7389]]}, "definitions": "The barrier for holes is the channel's valence edge less the insulator's, and that for electrons is the insulator's conduction edge less the channel's. By our own rule, the glass's valence edge passes over one filled level for every 20 anions, which in oxides usually puts it 0.2 to 0.7 eV under the highest, and with nitrogen can put it further. Its conduction edge passes over up to as many empty levels that are spread over fewer than ten atoms.", "notes_on_the_results": {"caveats": ["Half or more of this design's stacks partly crystallised, so its mean barriers aren't those of a wholly amorphous insulator."]}, "run_times": ["r²SCAN and HSE06 on the channel's crystal in our DFT code (4 atoms): 11 s on 16 vCPUs (Intel Xeon).", "melt, quench and vibrations of the glass with PET-MAD, 6 runs (95 atoms): 736 to 1,253 s each on 4 vCPUs (AMD EPYC, Intel Xeon).", "r²SCAN relaxation of the glass in our DFT code, 6 runs (95 atoms): 220 to 1,102 s each on 16 vCPUs (Intel Xeon).", "levels of the glass in our DFT code, once with HSE06 and twice with dielectric-dependent PBE0, 6 runs (95 atoms): 333 to 635 s each on 16 vCPUs (Intel Xeon).", "melt and quench of the insulator on the channel with PET-MAD, 10 runs (282 atoms): 790 to 1,438 s each on 16 vCPUs (AMD EPYC, Intel Xeon).", "r²SCAN relaxation of the stack in our DFT code, 10 runs (372 atoms): 877 to 1,433 s each on 16 vCPUs (Intel Xeon)."]}